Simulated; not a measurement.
{"series": "The ions of RuL (L neutral), in the gas", "what_changes": "the ligand L", "about": "These values are gathered from the members' own records, and the series may have further members that aren't given here. A pair of members is compared in the methods that have both. The methods disagree on it if two put it in opposite orders, each by more than any stated margin, and it's otherwise too close to tell if one is within that margin. Signs are counted likewise. A percentage is null where the mean size is within the margin. Agreement between methods doesn't show that they're right.", "quantities": [{"quantity": "the vertical ionisation energy, in eV", "methods_and_checks": ["Single points in PySCF, in a triple-zeta basis with diffuse functions (quadruple zeta for CCSD(T)), on ωB97X-D3(BJ) structures, with a shared spin–orbit shift and, unless the value is vertical, zero-point energy. A member may never have been made. The check that follows covers only the members that are marked as within it. On 24 measured vertical ionisation energies of transition metals' compounds (d⁰ and d¹⁰ halides and oxides, metallocenes and two carbonyls), ωB97M-V is off by a mean of 0.22 eV (2.3%), which passes the limit of 5% that was set beforehand, as do its trends."], "members": [{"member": "Ru(C6H6) (L = C6H6, benzene)", "ωB97M-V": 6.17, "PBE0-D3(BJ)": 6.31, "r²SCAN-D4": 6.37, "B2GP-PLYP-D3(BJ)": 6.42, "CCSD(T)": 6.31}, {"member": "Ru(PhEt) (L = PhEt, ethylbenzene)", "ωB97M-V": 5.99, "PBE0-D3(BJ)": 6.11, "r²SCAN-D4": 6.16, "B2GP-PLYP-D3(BJ)": 6.23}, {"member": "Ru(cod) (L = cod, 1,5-cyclooctadiene)", "ωB97M-V": 6.24, "PBE0-D3(BJ)": 6.15, "r²SCAN-D4": 6.16, "B2GP-PLYP-D3(BJ)": 6.41}, {"member": "Ru(chd) (L = chd, 1,3-cyclohexadiene)", "ωB97M-V": 6.23, "PBE0-D3(BJ)": 6.15, "r²SCAN-D4": 6.15, "B2GP-PLYP-D3(BJ)": 6.33, "CCSD(T)": 6.37}, {"member": "Ru(C4H6) (L = C4H6, butadiene)", "ωB97M-V": 6.43, "PBE0-D3(BJ)": 6.36, "r²SCAN-D4": 6.36, "B2GP-PLYP-D3(BJ)": 6.5, "CCSD(T)": 6.55}, {"member": "Ru(dmbd) (L = dmbd, 2,3-dimethylbutadiene)", "ωB97M-V": 6.19, "PBE0-D3(BJ)": 6.1, "r²SCAN-D4": 6.1, "B2GP-PLYP-D3(BJ)": 6.26, "CCSD(T)": 6.33}, {"member": "Ru(C2H4) (L = C2H4, ethylene)", "ωB97M-V": 6.94, "PBE0-D3(BJ)": 6.9, "r²SCAN-D4": 6.97, "B2GP-PLYP-D3(BJ)": 6.96, "CCSD(T)": 6.9}, {"member": "Ru(CO) (L = CO, carbonyl)", "ωB97M-V": 7.68, "PBE0-D3(BJ)": 7.75, "r²SCAN-D4": 7.87, "B2GP-PLYP-D3(BJ)": 7.85, "CCSD(T)": 7.7}, {"member": "Ru(N2) (L = N2, dinitrogen)", "ωB97M-V": 7.15, "PBE0-D3(BJ)": 7.29, "r²SCAN-D4": 7.49, "B2GP-PLYP-D3(BJ)": 7.34, "CCSD(T)": 7.17}, {"member": "Ru(CNMe) (L = CNMe, methyl isocyanide)", "ωB97M-V": 6.33, "PBE0-D3(BJ)": 6.4, "r²SCAN-D4": 6.54, "B2GP-PLYP-D3(BJ)": 6.49, "CCSD(T)": 6.35}, {"member": "Ru(PH3) (L = PH3, phosphine)", "note": "One start of Ru(PH3) rearranged or fell apart, and ended 0.2 eV lower in the search's def2-SVP. The values are for the intact form.", "ωB97M-V": 6.5, "PBE0-D3(BJ)": 6.31, "r²SCAN-D4": 6.31, "B2GP-PLYP-D3(BJ)": 6.46, "CCSD(T)": 6.49}, {"member": "Ru(PMe3) (L = PMe3, trimethylphosphine)", "note": "In the reference determinant of B2GP-PLYP-D3(BJ), Ru(PMe3) is a mixture of spins (⟨S²⟩ is 2.30, against 2.00 for a pure triplet), which makes B2GP-PLYP-D3(BJ) less sure.", "ωB97M-V": 5.86, "PBE0-D3(BJ)": 5.63, "r²SCAN-D4": 5.64, "B2GP-PLYP-D3(BJ)": 5.77, "CCSD(T)": 5.92}, {"member": "Ru(NH3) (L = NH3, ammine)", "note": "The methods disagree on the spin of Ru(NH3): the triplet is lower in ωB97M-V, by up to 0.22 eV. The relaxed Ru(NH3) is taken as the quintet in every method.", "ωB97M-V": 5.5, "PBE0-D3(BJ)": 5.81, "r²SCAN-D4": 5.97, "B2GP-PLYP-D3(BJ)": 5.71, "CCSD(T)": 5.8}, {"member": "Ru(tBu-dad) (L = tBu-dad, 1,4-di-tert-butyl-1,4-diazabutadiene)", "note": "The methods disagree on the spin of Ru(tBu-dad): the singlet is lower in r²SCAN-D4, by up to 0.09 eV. The relaxed Ru(tBu-dad) is taken as the triplet in every method. In ωB97M-V, Ru(tBu-dad)⁺ at the neutral's structure is a mixture of spins (⟨S²⟩ is 1.13, against 0.75 for a pure doublet), and no energy is corrected for that.", "ωB97M-V": 5.44, "PBE0-D3(BJ)": 5.41, "r²SCAN-D4": 5.38, "B2GP-PLYP-D3(BJ)": 5.64}], "agreement": {"margin": 0.05, "all methods": {"on_each_member's_sign": {"agree": 14, "disagree": 0}, "on_each_pair's_order": {"agree": 72, "disagree": 8, "too_close_to_tell": 11}}, "PBE0-D3(BJ) against ωB97M-V": {"on_each_member's_sign": {"agree": 14, "disagree": 0}, "on_each_pair's_order": {"agree": 76, "disagree": 4, "too_close_to_tell": 11}, "mean_difference": 0.00214, "mean_absolute_difference_as_percent_of_the_mean_size": 1.9, "mean_absolute_difference_in_changes_between_members_as_percent_of_their_mean_size": 24.7}, "r²SCAN-D4 against ωB97M-V": {"on_each_member's_sign": {"agree": 14, "disagree": 0}, "on_each_pair's_order": {"agree": 76, "disagree": 7, "too_close_to_tell": 8}, "mean_difference": 0.0586, "mean_absolute_difference_as_percent_of_the_mean_size": 2.7, "mean_absolute_difference_in_changes_between_members_as_percent_of_their_mean_size": 34.7}, "B2GP-PLYP-D3(BJ) against ωB97M-V": {"on_each_member's_sign": {"agree": 14, "disagree": 0}, "on_each_pair's_order": {"agree": 79, "disagree": 1, "too_close_to_tell": 11}, "mean_difference": 0.123, "mean_absolute_difference_as_percent_of_the_mean_size": 2.2, "mean_absolute_difference_in_changes_between_members_as_percent_of_their_mean_size": 17.6}, "CCSD(T) against ωB97M-V": {"on_each_member's_sign": {"agree": 11, "disagree": 0}, "on_each_pair's_order": {"agree": 49, "disagree": 1, "too_close_to_tell": 5}, "mean_difference": 0.0827, "mean_absolute_difference_as_percent_of_the_mean_size": 1.4, "mean_absolute_difference_in_changes_between_members_as_percent_of_their_mean_size": 15.6}}}, {"quantity": "the adiabatic ionisation energy, in eV", "methods_and_checks": ["Single points in PySCF, in a triple-zeta basis with diffuse functions (quadruple zeta for CCSD(T)), on ωB97X-D3(BJ) structures, with a shared spin–orbit shift and, unless the value is vertical, zero-point energy. A member may never have been made. Each ion has the lowest form that any start reached. Other isomers weren't searched for, and may lie lower. The check that follows covers only the members that are marked as within it. On 23 measured adiabatic ionisation energies of transition metals' compounds (small oxides, carbonyls, Cp compounds and three monofluorides), ωB97M-V is off by a mean of 0.22 eV (2.9%), which passes the limit of 5% that was set beforehand, as do its trends."], "members": [{"member": "Ru(C6H6) (L = C6H6, benzene)", "ωB97M-V": 6.14, "PBE0-D3(BJ)": 6.27, "r²SCAN-D4": 6.33, "B2GP-PLYP-D3(BJ)": 6.37, "CCSD(T)": 6.28}, {"member": "Ru(PhEt) (L = PhEt, ethylbenzene)", "ωB97M-V": 5.96, "PBE0-D3(BJ)": 6.06, "r²SCAN-D4": 6.11, "B2GP-PLYP-D3(BJ)": 6.16}, {"member": "Ru(cod) (L = cod, 1,5-cyclooctadiene)", "ωB97M-V": 6.08, "PBE0-D3(BJ)": 6.06, "r²SCAN-D4": 6.09, "B2GP-PLYP-D3(BJ)": 6.34}, {"member": "Ru(chd) (L = chd, 1,3-cyclohexadiene)", "ωB97M-V": 6.06, "PBE0-D3(BJ)": 6.04, "r²SCAN-D4": 6.05, "B2GP-PLYP-D3(BJ)": 6.21, "CCSD(T)": 6.26}, {"member": "Ru(C4H6) (L = C4H6, butadiene)", "ωB97M-V": 6.31, "PBE0-D3(BJ)": 6.29, "r²SCAN-D4": 6.3, "B2GP-PLYP-D3(BJ)": 6.43, "CCSD(T)": 6.47}, {"member": "Ru(dmbd) (L = dmbd, 2,3-dimethylbutadiene)", "ωB97M-V": 6.03, "PBE0-D3(BJ)": 5.99, "r²SCAN-D4": 6.0, "B2GP-PLYP-D3(BJ)": 6.15, "CCSD(T)": 6.21}, {"member": "Ru(C2H4) (L = C2H4, ethylene)", "ωB97M-V": 6.72, "PBE0-D3(BJ)": 6.79, "r²SCAN-D4": 6.91, "B2GP-PLYP-D3(BJ)": 6.82, "CCSD(T)": 6.81}, {"member": "Ru(CO) (L = CO, carbonyl)", "ωB97M-V": 7.4, "PBE0-D3(BJ)": 7.59, "r²SCAN-D4": 7.8, "B2GP-PLYP-D3(BJ)": 7.68, "CCSD(T)": 7.53}, {"member": "Ru(N2) (L = N2, dinitrogen)", "ωB97M-V": 6.81, "PBE0-D3(BJ)": 7.15, "r²SCAN-D4": 7.46, "B2GP-PLYP-D3(BJ)": 7.12, "CCSD(T)": 6.94}, {"member": "Ru(CNMe) (L = CNMe, methyl isocyanide)", "ωB97M-V": 6.1, "PBE0-D3(BJ)": 6.3, "r²SCAN-D4": 6.52, "B2GP-PLYP-D3(BJ)": 6.37, "CCSD(T)": 6.24}, {"member": "Ru(PH3) (L = PH3, phosphine)", "note": "One start of Ru(PH3) rearranged or fell apart, and ended 0.2 eV lower in the search's def2-SVP. The values are for the intact form.", "ωB97M-V": 6.25, "PBE0-D3(BJ)": 6.14, "r²SCAN-D4": 6.18, "B2GP-PLYP-D3(BJ)": 6.26, "CCSD(T)": 6.3}, {"member": "Ru(PMe3) (L = PMe3, trimethylphosphine)", "note": "In the reference determinant of B2GP-PLYP-D3(BJ), Ru(PMe3) is a mixture of spins (⟨S²⟩ is 2.30, against 2.00 for a pure triplet), which makes B2GP-PLYP-D3(BJ) less sure.", "ωB97M-V": 5.64, "PBE0-D3(BJ)": 5.45, "r²SCAN-D4": 5.49, "B2GP-PLYP-D3(BJ)": 5.59, "CCSD(T)": 5.75}, {"member": "Ru(NH3) (L = NH3, ammine)", "note": "The methods disagree on the spin of Ru(NH3): the triplet is lower in ωB97M-V, by up to 0.22 eV. The relaxed Ru(NH3) is taken as the quintet in every method.", "ωB97M-V": 5.41, "PBE0-D3(BJ)": 5.67, "r²SCAN-D4": 5.8, "B2GP-PLYP-D3(BJ)": 5.59, "CCSD(T)": 5.67}, {"member": "Ru(tBu-dad) (L = tBu-dad, 1,4-di-tert-butyl-1,4-diazabutadiene)", "note": "The methods disagree on the spin of Ru(tBu-dad): the singlet is lower in r²SCAN-D4, by up to 0.09 eV. The relaxed Ru(tBu-dad) is taken as the triplet in every method. In the reference determinant of B2GP-PLYP-D3(BJ), Ru(tBu-dad)⁺ is a mixture of spins (⟨S²⟩ is 1.22, against 0.75 for a pure doublet), which makes B2GP-PLYP-D3(BJ) less sure.", "ωB97M-V": 5.18, "PBE0-D3(BJ)": 5.19, "r²SCAN-D4": 5.27, "B2GP-PLYP-D3(BJ)": 5.31}], "agreement": {"margin": 0.05, "all methods": {"on_each_member's_sign": {"agree": 14, "disagree": 0}, "on_each_pair's_order": {"agree": 72, "disagree": 7, "too_close_to_tell": 12}}, "PBE0-D3(BJ) against ωB97M-V": {"on_each_member's_sign": {"agree": 14, "disagree": 0}, "on_each_pair's_order": {"agree": 77, "disagree": 4, "too_close_to_tell": 10}, "mean_difference": 0.0643, "mean_absolute_difference_as_percent_of_the_mean_size": 2.0, "mean_absolute_difference_in_changes_between_members_as_percent_of_their_mean_size": 27.3}, "r²SCAN-D4 against ωB97M-V": {"on_each_member's_sign": {"agree": 14, "disagree": 0}, "on_each_pair's_order": {"agree": 77, "disagree": 6, "too_close_to_tell": 8}, "mean_difference": 0.159, "mean_absolute_difference_as_percent_of_the_mean_size": 3.2, "mean_absolute_difference_in_changes_between_members_as_percent_of_their_mean_size": 41.6}, "B2GP-PLYP-D3(BJ) against ωB97M-V": {"on_each_member's_sign": {"agree": 14, "disagree": 0}, "on_each_pair's_order": {"agree": 77, "disagree": 3, "too_close_to_tell": 11}, "mean_difference": 0.165, "mean_absolute_difference_as_percent_of_the_mean_size": 2.8, "mean_absolute_difference_in_changes_between_members_as_percent_of_their_mean_size": 18.9}, "CCSD(T) against ωB97M-V": {"on_each_member's_sign": {"agree": 11, "disagree": 0}, "on_each_pair's_order": {"agree": 48, "disagree": 0, "too_close_to_tell": 7}, "mean_difference": 0.145, "mean_absolute_difference_as_percent_of_the_mean_size": 2.3, "mean_absolute_difference_in_changes_between_members_as_percent_of_their_mean_size": 10.2}}}, {"quantity": "the adiabatic electron affinity, in eV"}, {"quantity": "the peak of the total cross section for ionisation by electrons, in Å²", "methods_and_checks": ["The binary-encounter-Bethe (BEB) model, on PySCF's Hartree–Fock orbitals with its threshold moved to DFT's ionisation energy, or on G₀W₀'s levels from ωB97X-D3(BJ). Both have core potentials beyond Ne. On 1 measured peak cross section of a transition metal's compound, BEB on Hartree–Fock's levels is off by 0.30 Å² (2.0%), but that is too few to judge."], "members": [{"member": "Ru(C6H6) (L = C6H6, benzene)", "BEB on Hartree–Fock's levels": 20.8, "BEB on G₀W₀'s levels": 24.0}, {"member": "Ru(PhEt) (L = PhEt, ethylbenzene)", "BEB on Hartree–Fock's levels": 26.0, "BEB on G₀W₀'s levels": 30.1}, {"member": "Ru(cod) (L = cod, 1,5-cyclooctadiene)", "BEB on Hartree–Fock's levels": 27.4, "BEB on G₀W₀'s levels": 31.9}, {"member": "Ru(chd) (L = chd, 1,3-cyclohexadiene)", "BEB on Hartree–Fock's levels": 22.4, "BEB on G₀W₀'s levels": 25.9}, {"member": "Ru(C4H6) (L = C4H6, butadiene)", "BEB on Hartree–Fock's levels": 17.5, "BEB on G₀W₀'s levels": 20.2}, {"member": "Ru(dmbd) (L = dmbd, 2,3-dimethylbutadiene)", "BEB on Hartree–Fock's levels": 24.2, "BEB on G₀W₀'s levels": 26.6}, {"member": "Ru(C2H4) (L = C2H4, ethylene)", "BEB on Hartree–Fock's levels": 12.7, "BEB on G₀W₀'s levels": 15.1}, {"member": "Ru(CO) (L = CO, carbonyl)", "BEB on Hartree–Fock's levels": 9.43, "BEB on G₀W₀'s levels": 11.1}, {"member": "Ru(N2) (L = N2, dinitrogen)", "BEB on Hartree–Fock's levels": 10.3, "BEB on G₀W₀'s levels": 12.0}, {"member": "Ru(CNMe) (L = CNMe, methyl isocyanide)", "BEB on Hartree–Fock's levels": 14.5, "BEB on G₀W₀'s levels": 17.2}, {"member": "Ru(PH3) (L = PH3, phosphine)", "note": "Hartree–Fock's electronic state is only partly like DFT's, so the sum on its levels is rougher than usual. G₀W₀'s first level is over 10% from ωB97M-V's vertical ionisation energy, so the rates, which depend strongly on the threshold, are rougher than usual. Its own record has more doubts.", "BEB on Hartree–Fock's levels": 10.3, "BEB on G₀W₀'s levels": 14.3}, {"member": "Ru(PMe3) (L = PMe3, trimethylphosphine)", "note": "Hartree–Fock's electronic state is only partly like DFT's, so the sum on its levels is rougher than usual. G₀W₀'s first level is over 10% from ωB97M-V's vertical ionisation energy, so the rates, which depend strongly on the threshold, are rougher than usual. Its own record has more doubts.", "BEB on Hartree–Fock's levels": 17.8, "BEB on G₀W₀'s levels": 23.8}, {"member": "Ru(NH3) (L = NH3, ammine)", "note": "The methods disagree on the spin of Ru(NH3): the triplet is lower in ωB97M-V, by up to 0.22 eV. The relaxed Ru(NH3) is taken as the quintet in every method.", "BEB on Hartree–Fock's levels": 10.1, "BEB on G₀W₀'s levels": 12.1}, {"member": "Ru(tBu-dad) (L = tBu-dad, 1,4-di-tert-butyl-1,4-diazabutadiene)", "note": "The methods disagree on the spin of Ru(tBu-dad): the singlet is lower in r²SCAN-D4, by up to 0.09 eV. The relaxed Ru(tBu-dad) is taken as the triplet in every method.", "BEB on Hartree–Fock's levels": 35.9, "BEB on G₀W₀'s levels": 43.2}], "agreement": {"BEB on G₀W₀'s levels against BEB on Hartree–Fock's levels": {"on_each_member's_sign": {"agree": 14, "disagree": 0}, "on_each_pair's_order": {"agree": 89, "disagree": 1, "too_close_to_tell": 1}, "mean_difference": 3.44, "mean_absolute_difference_as_percent_of_the_mean_size": 18.6, "mean_absolute_difference_in_changes_between_members_as_percent_of_their_mean_size": 19.7}}}, {"quantity": "the mean static electronic polarisability, in Å³", "methods_and_checks": ["ωB97M-V without its VV10 term, in PySCF, with all electrons in x2c-TZVPPall and diffuse functions. The polarisability is the electronic part alone, from the dipole in small static fields. The check that follows covers only the members that are marked as within it. On 16 measured polarisabilities (of hydrides, halides, three metallocenes and OsO4), ωB97M-V is off by a mean of 0.31 Å³ (3.6%), which passes the limit of 6% that was set beforehand, as do its trends."], "members": [{"member": "Ru(C6H6) (L = C6H6, benzene)", "ωB97M-V": 14.9}, {"member": "Ru(PhEt) (L = PhEt, ethylbenzene)", "ωB97M-V": 18.8}, {"member": "Ru(cod) (L = cod, 1,5-cyclooctadiene)", "ωB97M-V": 18.4}, {"member": "Ru(chd) (L = chd, 1,3-cyclohexadiene)", "ωB97M-V": 14.8}, {"member": "Ru(C4H6) (L = C4H6, butadiene)", "ωB97M-V": 11.9}, {"member": "Ru(dmbd) (L = dmbd, 2,3-dimethylbutadiene)", "ωB97M-V": 15.8}, {"member": "Ru(C2H4) (L = C2H4, ethylene)", "ωB97M-V": 9.86}, {"member": "Ru(CO) (L = CO, carbonyl)", "ωB97M-V": 8.11}, {"member": "Ru(N2) (L = N2, dinitrogen)", "ωB97M-V": 8.52}, {"member": "Ru(CNMe) (L = CNMe, methyl isocyanide)", "ωB97M-V": 12.7}, {"member": "Ru(PH3) (L = PH3, phosphine)", "note": "One start of Ru(PH3) rearranged or fell apart, and ended 0.2 eV lower in the search's def2-SVP. The values are for the intact form.", "ωB97M-V": 12.3}, {"member": "Ru(PMe3) (L = PMe3, trimethylphosphine)", "note": "In the reference determinant of B2GP-PLYP-D3(BJ), Ru(PMe3) is a mixture of spins (⟨S²⟩ is 2.30, against 2.00 for a pure triplet), which makes B2GP-PLYP-D3(BJ) less sure.", "ωB97M-V": 19.3}, {"member": "Ru(NH3) (L = NH3, ammine)", "note": "The methods disagree on the spin of Ru(NH3): the triplet is lower in ωB97M-V, by up to 0.22 eV. The relaxed Ru(NH3) is taken as the quintet in every method.", "ωB97M-V": 16.2}, {"member": "Ru(tBu-dad) (L = tBu-dad, 1,4-di-tert-butyl-1,4-diazabutadiene)", "note": "The methods disagree on the spin of Ru(tBu-dad): the singlet is lower in r²SCAN-D4, by up to 0.09 eV. The relaxed Ru(tBu-dad) is taken as the triplet in every method.", "ωB97M-V": 27.8}]}]}